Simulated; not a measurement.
{"formula": "WMo3S8", "space_group": "P-6m2", "property": "Seebeck coefficient against doping and temperature", "of": {"carriers": "holes"}, "method": {"name": "Boltzmann equation at a constant relaxation time, on HSE06's bands with spin–orbit coupling, as our own script fitted them to its levels and r²SCAN's", "program": "The DFT code and BoltzTraP2 26.3.1", "known_error": "In our tests on 16 doped crystals with gaps under 1 eV in r²SCAN, it missed 66 measured coefficients by 20 μV/K in the median, and nine in ten by under 70."}, "notes": ["BoltzTraP2 interpolated the bands from 56 k-points that symmetry leaves distinct, and misses further points near the edges by about 14 meV.", "Each mass is that of one parabolic band with as many holes and the same conductivity or Seebeck coefficient.", "While one sign of carrier conducts, the coefficient depends on how the relaxation time changes with energy, and not on its length. The second set of values has scattering in proportion to the density of states, which in doped crystals missed measurements by more, nearly always falling short, and sometimes had the wrong sign.", "Doping only moves the Fermi level in the static crystal's bands, which is crude at 10²¹ per cm³. Phonon drag and polarons are left out, and whether the crystal can be so doped or so heated isn't calculated."], "caution": "Some of these results are doubtful; see the notes after them.", "structure": {"cell": {"a": 3.172, "c": 24.897}, "sites": [["W", "1a", 0, 0, 0], ["Mo", "1b", 0, 0, 0.5], ["Mo", "2h", "1/3", "2/3", 0.2503], ["S", "2g", 0, 0, 0.1878], ["S", "2g", 0, 0, 0.3128], ["S", "2h", "1/3", "2/3", 0.0627], ["S", "2h", "1/3", "2/3", 0.4375]], "relaxed_in": "r²SCAN+rVV10", "starting_structure": "a calculated one from the Alexandria database"}, "values": {"seebeck_coefficient_microvolt_per_K": null}, "ground_state": {"method": "r²SCAN+rVV10", "program": "dft", "energy_above_hull_meV_per_atom": 0, "magnetic_order": "none"}, "notes_on_the_results": {"notes": ["The interpolation misses further points near the edges by about 14 meV, which is more than our check allows. So the figures are only a guide, and aren't counted as this crystal's values.", "The bands are r²SCAN's, corrected by a fit to HSE06's own levels at 36 k-points. Near the edges the fit misses a point that is left out of it by about 2 meV, on average.", "The bands have a gap of 1.38 eV, against a gap of 1.01 eV in r²SCAN with spin–orbit coupling.", "Within 0.3 eV of their top, the valence bands have maxima at Γ (one valley), at A (one valley, 0.17 eV lower) and at K (2 valleys, with one spin, 0.29 eV lower). Valleys with a barrier of under 15 meV between them count as one. Where the coupling parts the spins, a valley that is named for a point may lie beside it.", "In so long a cell, one of the valleys that are listed at Γ and A may be only another's fold along c.", "The undoped values hang on the gap, and the coefficient above all on the assumption that electrons and holes have the same relaxation time. At 900 K the two sets disagree even in its sign, so the bands alone don't settle it. At 900 K they hold only for a perfect crystal, since a real one's defects can outnumber so few carriers. At 300 and 600 K the gap is too wide for the sums to give them.", "The values without an axis are for grains of all orientations side by side. It can conduct under 5% as well along c as it does at best, so the coefficient there is of little use, and a few carriers of the other sign can set it.", "The highest power factor is sought among the dopings of 10¹⁷ to 10²¹ per cm³ that give the coefficient the carriers' own sign, and leave the Fermi level within 0.5 eV of the gap. At 300, 600 and 900 K it is still rising at one of those limits. At 300, 600 and 900 K its coefficient is under 100 μV/K in size, so the carriers' own conduction of heat would leave a poor thermoelectric.", "The remaining notes are on the crystal's structure and ground state.", "The crystal's relaxation began in space group P3m1 with 12 atoms in the primitive cell, and ended within 0.03 Å of the higher symmetry of space group P-6m2.", "At its size, the gap in r²SCAN+rVV10 is typically 20 to 40% too narrow, by our tests, and can be under half the real one."]}, "run_times": {"this_property": ["r²SCAN single point, 2 runs (12 atoms): 7 s (49 k-points) and 17 s (288 k-points) on 4 vCPUs (AMD EPYC).", "r²SCAN single point with band energies, 3 runs (12 atoms, 49 k-points): from 9 s (bands at 8 k-points) to 18 s (bands at 53 k-points) on 4 vCPUs (AMD EPYC), summing to 37 s.", "r²SCAN+SOC single point with band energies, 2 runs (12 atoms, 49 k-points): 20 s (bands at 38 k-points) and 26 s (bands at 65 k-points) on 16 vCPUs (AMD EPYC).", "r²SCAN+SOC single point with band energies (12 atoms, 49 k-points, bands at 6 k-points): 23 s on 4 vCPUs (AMD EPYC).", "Gaussian-process model of a hybrid's correction to the bands, 3 runs: 1 to 2 s each on 4 vCPUs (AMD EPYC), summing to 5 s.", "HSE06+SOC single point with band energies, 2 runs (12 atoms, 27 k-points, light settings): 3.2 min (bands at 18 k-points) and 3.3 min (bands at 12 k-points) on 16 vCPUs (AMD EPYC).", "BoltzTraP2, band interpolation and Boltzmann transport (12 atoms, 24 bands, 56 irreducible k-points): 4 s on 4 vCPUs (AMD EPYC).", "BoltzTraP2, band interpolation and search for valleys (12 atoms, 24 bands, 56 irreducible k-points): 2 s on 4 vCPUs (AMD EPYC).", "Together these used 2.0 vCPU-hours."]}}